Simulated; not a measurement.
{"formula": "Zr2IrGa2", "space_group": "P4/mbm", "property": "plasma frequency and Fermi velocity", "method": {"name": "r²SCAN", "program": "The DFT code and BoltzTraP2 26.3.1", "known_error": "In our tests on 28 metals, its plasma frequencies missed the measured ones by 13% in the median and were mostly too high, most of all in the magnets Fe and FeSn, at 1.7 and 2.6 times the measured."}, "notes": ["BoltzTraP2 interpolated the bands from 308 irreducible k-points. The sums over the Fermi surface are at 300 K, without spin–orbit coupling. The plasma frequency is Drude's, unscreened. All electrons are taken to have one mean free path λ, which isn't calculated. Correlations that make electrons heavier are left out."], "structure": {"cell": {"a": 6.588, "c": 4.033}, "sites": [["Zr", "4g", 0.1733, 0.6733, 0], ["Ir", "2b", 0, 0, 0.5], ["Ga", "4h", 0.3671, 0.8671, 0.5]], "relaxed_in": "r²SCAN", "starting_structure": "a calculated one from the Alexandria database"}, "values": {"plasma_frequency_eV": 3.15, "rms_fermi_velocity_1e5_m_per_s": 3.47, "resistivity_times_mean_free_path_1e-16_ohm_m2": 18.4, "lowest_plasma_frequency_eV": 2.64, "highest_plasma_frequency_eV": 3.97, "resistivity_times_mean_free_path_along_best_axis_1e-16_ohm_m2": 12.5, "resistivity_times_mean_free_path_along_worst_axis_1e-16_ohm_m2": 24.0}, "ground_state": {"method": "r²SCAN", "program": "dft", "energy_above_hull_meV_per_atom": 36, "magnetic_order": "none"}, "notes_on_the_results": {"notes": ["The plasma frequency is 2.64 eV in the ab plane and 3.97 along c, with a root mean square of 3.15. On their own k-mesh, these sums have 0.55 states per eV and atom at the Fermi level.", "The resistivity times λ is 24.0 × 10⁻¹⁶ Ω m² in the ab plane and 12.5 along c, with a harmonic mean of 18.4.", "The remaining notes are on the crystal's structure and ground state.", "Another structure of this formula, one from Alexandria in space group P4/mnc, lies 19 meV per atom below the crystal."]}, "run_times": {"this_property": ["r²SCAN single point with band energies (10 atoms, 250 k-points, bands at 54 k-points): 27 s on 4 vCPUs (Intel Xeon).", "r²SCAN single point with band energies, 4 runs (10 atoms, 250 k-points): from 10 s (bands at 126 k-points) to 33 s (bands at 320 k-points) on 16 vCPUs (Intel Xeon), summing to 74 s.", "BoltzTraP2, band interpolation and Boltzmann transport, 3 runs (10 atoms, 7 bands): from 4 s (54 irreducible k-points) to 5 s (308 irreducible k-points) on 4 vCPUs (AMD EPYC), summing to 13 s.", "Together these used 22 vCPU-minutes."]}}